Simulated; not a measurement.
{"formula": "Ca3PdGa3", "space_group": "C2/m", "property": "electric field gradients and quadrupole couplings", "method": {"name": "r²SCAN", "program": "our DFT code", "known_error": "In our tests on 74 crystals, 83 quadrupole couplings of various elements lay typically 10% from the measured ones, and within 25% four times in five, though small ones can be far off."}, "notes": ["The gradients are for atoms at rest. Vzz is the tensor's principal value of largest size. A coupling is the size of eQVzz/h, for the isotope's tabulated quadrupole moment Q (Stone, IAEA, INDC(NDS)-0833, 2021). A site's number counts its element's sites in the structure's order.", "The gradient at Pd is what is left of large parts that cancel. In our repeats of gradients over 0.3 × 10²¹ V/m² that passed our other checks, our DFT code's and VASP's sizes differed by over a quarter at 3 of 36 sites of Pd and 12 of 55 of Pt."], "caution": "Some of these results are doubtful; see the notes after them.", "structure": {"cell": {"a": 10.765, "b": 4.503, "c": 14.64, "beta": 110.73}, "sites": [["Ca", "4i", 0.027, 0, 0.3819], ["Ca", "4i", 0.1053, 0, 0.9238], ["Ca", "4i", 0.2491, 0, 0.2311], ["Pd", "4i", 0.2562, 0, 0.5953], ["Ga", "4i", 0.3566, 0, 0.4577], ["Ga", "4i", 0.398, 0, 0.9217], ["Ga", "4i", 0.4478, 0, 0.7629]], "relaxed_in": "r²SCAN", "starting_structure": "a calculated one from the Alexandria database"}, "values": {"sites": {"Ca1": {"Vzz_1e21_V_per_m2": 0.71, "asymmetry": 0.59, "isotope": "43Ca", "quadrupole_coupling_size_MHz": 0.696, "highest_NQR_line_MHz": 0.144}, "Ca2": {"Vzz_1e21_V_per_m2": -0.43, "asymmetry": 0.87, "isotope": "43Ca", "quadrupole_coupling_size_MHz": 0.42, "highest_NQR_line_MHz": 0.083}, "Ca3": {"Vzz_1e21_V_per_m2": -0.62, "asymmetry": 0.76, "isotope": "43Ca", "quadrupole_coupling_size_MHz": 0.612, "highest_NQR_line_MHz": 0.123}, "Pd": {"Vzz_1e21_V_per_m2": 3.69, "asymmetry": 0.01, "isotope": "105Pd", "quadrupole_coupling_size_MHz": 58.9, "highest_NQR_line_MHz": 17.7}, "Ga1": {"Vzz_1e21_V_per_m2": -5.23, "asymmetry": 0.55, "Vzz_axis": "along b", "isotope": "69Ga", "quadrupole_coupling_size_MHz": 21.6, "highest_NQR_line_MHz": 11.3}, "Ga2": {"Vzz_1e21_V_per_m2": -1.89, "asymmetry": 0.65, "Vzz_axis": "at 38° to its shortest bond (to Ga)", "isotope": "69Ga", "quadrupole_coupling_size_MHz": 7.82, "highest_NQR_line_MHz": 4.18}, "Ga3": {"Vzz_1e21_V_per_m2": -3.44, "asymmetry": 0.38, "Vzz_axis": "at 23° to its shortest bond (to Ga)", "isotope": "69Ga", "quadrupole_coupling_size_MHz": 14.2, "highest_NQR_line_MHz": 7.28}}}, "ground_state": {"method": "r²SCAN", "program": "our DFT code", "energy_above_hull_meV_per_atom": 31, "magnetic_order": "none"}, "notes_on_the_results": {"notes": ["By Löwdin's projections, Ga1's p orbital along the axis of Vzz holds 0.85 electrons, and the two across it 0.75 each on average; Ga2's p orbital along the axis of Vzz holds 0.79 electrons, and the two across it 0.91 each on average; Ga3's p orbital along the axis of Vzz holds 0.83 electrons, and the two across it 0.88 each on average. These counts move charge from anions to cations, so they compare only between sites with like neighbours, and to about 0.03 electron. In our tests an imbalance of under 0.2 electron followed the gradient poorly.", "At Ca1, Ca2, Ca3 and Pd, a coarser mesh of k-points may change the gradient by up to a quarter, or by 0.04 × 10²¹ V/m² where it is small.", "Where the asymmetry is near 1, Vzz's sign and axis say little."]}, "run_times": {"this_property": ["Our DFT code, r²SCAN single point with electric field gradients, 2 runs (14 atoms): 17 s (288 k-points) and 41 s (720 k-points) on 16 vCPUs (AMD EPYC).", "Our DFT code, r²SCAN single point (14 atoms, 288 k-points): 14 s on 16 vCPUs (AMD EPYC).", "Together these used 19 vCPU-minutes."]}}